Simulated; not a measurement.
{"formula": "Hf2Co3Al", "space_group": "P6_3/mmc", "property": "electric field gradients and quadrupole couplings", "method": {"name": "r²SCAN", "program": "dft", "known_error": "In our tests on 74 crystals, none a known magnet or with a U, 83 quadrupole couplings lay typically 10% from the measured ones, but small ones can be far off, and in four salts with nearly degenerate d orbitals Fe's Mössbauer splittings were mostly 1.6 to 3 times too large."}, "notes": ["The gradients are for atoms at rest. Vzz is the tensor's principal value of largest size. A coupling is the size of eQVzz/h, for the isotope's tabulated quadrupole moment Q (Stone, IAEA, INDC(NDS)-0833, 2021).", "Spin–orbit coupling is left out, which can move the gradients at and beside Hf. In our tests it moved some heavy elements' by next to nothing, and Bi's in Bi₂Se₃ by over half.", "The gradients are those of the magnetic state, whose order, uneven filling of the orbitals or slight distortion can give a site a gradient or an asymmetry that the structure's symmetry forbids. Where it makes a site's atoms differ, the largest is given. An NQR line leaves out the hyperfine field of that order, which would split it.", "The remaining notes are on the crystal's structure and ground state.", "r²SCAN puts the magnetic metals Cr, Fe and Co too low in energy beside many of their compounds, so one that has been made can seem unstable, most of all where that element is among its competing phases."], "caution": "Some of these results are doubtful; see the notes after them.", "structure": {"cell": {"a": 5.029, "c": 7.593}, "sites": [["Hf", "4f", "1/3", "2/3", 0.0599], ["Co", "6h", 0.8279, 0.6558, 0.25], ["Al", "2a", 0, 0, 0]], "relaxed_in": "r²SCAN", "starting_structure": "a calculated one from the Alexandria database"}, "values": {"sites": {"Hf": {"Vzz_1e21_V_per_m2": 9.35, "asymmetry": 0.03, "isotope": "177Hf", "quadrupole_coupling_size_MHz": 762, "highest_NQR_line_MHz": 163}, "Co": {"Vzz_1e21_V_per_m2": -2.78, "asymmetry": 0.45, "isotope": "59Co", "quadrupole_coupling_size_MHz": 28.2, "highest_NQR_line_MHz": 5.92}, "Al": {"Vzz_1e21_V_per_m2": -1.55, "asymmetry": 0.03, "Vzz_axis": "along c", "isotope": "27Al", "quadrupole_coupling_size_MHz": 5.49, "highest_NQR_line_MHz": 1.65}}}, "ground_state": {"method": "r²SCAN", "program": "dft", "energy_above_hull_meV_per_atom": 141, "magnetic_order": "antiferromagnetic", "kind_of_order_is_decided_in_this_method": false}, "notes_on_the_results": {"notes": ["By Löwdin's projections, Al's p orbital along the axis of Vzz holds 0.90 electrons, and the two across it 0.87 each on average. These counts move charge from anions to cations, so they compare only between sites with like neighbours, and to about 0.03 electron. In our tests an imbalance of under 0.2 electron followed the gradient poorly.", "At Hf and Co, a coarser mesh of k-points may change the gradient by up to a quarter, or by 0.04 × 10²¹ V/m² where it is small.", "The remaining notes are on the crystal's structure and ground state.", "The magnetic order is undecided, since the lowest states are too close to rank with confidence. DFT often gives a metal weak moments that the real one lacks, so this one's may not be real."]}, "run_times": {"this_property": ["r²SCAN single point with electric field gradients, 2 runs (24 atoms, spin-polarised): 2.6 min (280 k-points) and 3.7 min (540 k-points) on 16 vCPUs (AMD EPYC).", "r²SCAN single point (24 atoms, 350 k-points, spin-polarised): 2.2 min on 16 vCPUs (AMD EPYC).", "Together these used 2.3 vCPU-hours."]}}